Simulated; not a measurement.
{"molecule": "Zn(OEt)", "what": "The cross section and rate for the ionisation of ethoxozinc by electrons, with its polarisability, in the gas", "formula": "C2H5OZn", "ligands": {"OEt": "ethoxo"}, "about": "Each species is calculated as one molecule in vacuum, in its lowest form found. Molecules are chosen to fill series, and some have never been made.", "series": ["The ions of M(OEt), in the gas", "The ions of ZnX, in the gas"], "method": {"structure": "The lowest form found of the neutral, a doublet, from starts that the learned potential OrbMol-v2 proposed. It was relaxed in ωB97X-D3(BJ), in PySCF.", "cross_section": "The binary-encounter-Bethe (BEB) model of Kim and Rudd (Phys. Rev. A 50, 3954), a formula with no fitted constant, on the binding and kinetic energies of Hartree–Fock orbitals from PySCF 2.15.1. Those are in def2-TZVP. The level with the largest share (98%) of the orbital that ωB97X-D3(BJ)'s ion lacks is moved to ωB97M-V's vertical ionisation energy, as is any that lies above that, and the others keep Hartree–Fock's energies, which are often too deep. The rates depend strongly on those levels, so they're rougher than the peak. It's the total over all the ions that a collision gives, but leaves out excitation followed by autoionisation. Orbitals of like energies are listed together. Atoms beyond Ne have that basis uncontracted, and SBKJC core potentials, after Huo and Kim (Chem. Phys. Lett. 319, 576). Ionisation from those cores is left out.", "on_G₀W₀'s_levels": "The same sum, on ωB97X-D3(BJ)'s orbitals in that basis, with their binding energies from PySCF's G₀W₀ (density-fitted, by analytic continuation), and with no level moved. Each estimates a band of the photoelectron spectrum, without spin–orbit coupling, though beyond about 20 eV a real band often breaks up into satellites. Levels that DFT puts deeper than 40 eV only keep DFT's energies, and are marked so. A level's make-up is Löwdin's, in the free atoms' orbitals. Each spin has levels of its own, which only roughly stand for the ion's multiplets.", "dipole_and_polarisability": "ωB97M-V without its VV10 term, in PySCF, with all electrons in x2c-TZVPPall and diffuse functions. The polarisability is the electronic part alone, from the dipole in small static fields."}, "checks_against_measurements": ["On 13 measured peak cross sections of main-group molecules (etchants, CO2 and halides of Si, Ga, Ge and Sn), BEB on Hartree–Fock's levels is off by a mean of 1.54 Å² (20.6%), and it misses the limits that were set beforehand (20% in values, 50% in their differences, and 85% of those with the right sign). Its mean signed error is -9.8%, and its largest is 3.71 Å². Its differences between related molecules are 38% off, and 10 of the 11 that are clearly not zero have the right sign. On those 13, BEB on G₀W₀'s levels is off by 22.7%, and misses the limits too. On 7 more (alcohols, oxides of nitrogen and C2H2), which are too few to judge, the two are off by 12.5% and 20.6%, or 16.1% and 19.5% with a rough value for SiMe4.", "The rates, and the cross sections away from the peak, aren't checked.", "On 240 measured photoelectron bands up to 20 eV, of 50 small closed-shell molecules with no metal (matched in order), G₀W₀ is off by a mean of 0.24 eV (1.6%) and at most 1.0 eV, which passes the limit of 3% that was set beforehand. On 58 measured first bands of closed shells, many with heavy atoms, G₀W₀ is off by a mean of 0.15 eV (1.3%) and at most 0.5 eV, which passes the limit of 3% that was set beforehand. Radicals' aren't checked.", "On 16 measured polarisabilities (of hydrides, halides, three metallocenes and OsO4), ωB97M-V is off by a mean of 0.31 Å³ (3.6%), which passes the limit of 6% that was set beforehand, as do its trends. It had no case like this one, so this counts as unchecked."], "vertical_ionisation_energy_eV": {"ωB97M-V": 8.33, "PBE0-D3(BJ)": 8.3, "r²SCAN-D4": 8.37, "B2GP-PLYP-D3(BJ)": 8.27, "CCSD(T)": 8.27}, "Hartree–Fock_orbitals_[binding_eV,kinetic_eV,electrons]": [[8.5, 20.7, 1, "moved to the ionisation energy"], [10.8, 54.8, 3], [11.4, 51.8, 1], [13.9, 35.6, 4], [14.9, 49.7, 1], [15.3, 53.0, 1], [16.2, 39.6, 2], [17.0, 30.4, 2], [21.2, 194.3, 2], [21.9, 299.9, 8], [22.6, 130.6, 2], [27.0, 41.2, 2], [34.7, 69.2, 2], [106.4, 151.1, 6], [158.7, 79.1, 2], [305.6, 436.0, 4], [557.7, 794.5, 2]], "BEB_cross_section_Å²": {"10 eV": 0.224, "12 eV": 0.638, "15 eV": 1.53, "20 eV": 3.47, "30 eV": 6.39, "50 eV": 9.0, "70 eV": 9.72, "100 eV": 9.69, "200 eV": 8.15, "500 eV": 5.16, "1000 eV": 3.26}, "its_peak": {"eV": 82, "Å²": 9.8}, "BEB_rate_coefficient_for_Maxwellian_electrons_m³_per_s": {"kT = 2 eV": {"value": 3.4e-16, "with_the_methods'_highest_and_lowest_ionisation_energies": [3.3e-16, 3.5e-16]}, "kT = 3 eV": {"value": 2.3e-15, "with_the_methods'_highest_and_lowest_ionisation_energies": [2.3e-15, 2.3e-15]}, "kT = 5 eV": {"value": 1.3e-14, "with_the_methods'_highest_and_lowest_ionisation_energies": [1.3e-14, 1.3e-14]}, "kT = 10 eV": {"value": 6.6e-14, "with_the_methods'_highest_and_lowest_ionisation_energies": [6.6e-14, 6.6e-14]}}, "on_G₀W₀'s_levels": {"G₀W₀_levels_[binding_eV,kinetic_eV,electrons,make-up]": [[8.3, 30.8, 1, "62% Zn 4s, 20% O 2p"], [9.6, 60.4, 2, "74% O 2p"], [9.9, 56.4, 1, "62% O 2p"], [10.5, 53.3, 1, "53% O 2p"], [13.2, 36.9, 4, "46% C 2p, 34% H 1s"], [14.0, 73.8, 2, "43% C 2p, 32% O 2p"], [15.0, 60.9, 2, "47% C 2p"], [15.8, 48.2, 2, "56% C 2p, 24% H 1s"], [17.3, 242.0, 2, "78% Zn 3d"], [17.3, 293.2, 8, "96% Zn 3d"], [20.1, 49.7, 2, "29% C 2s, 29% H 1s"], [23.7, 41.8, 2, "50% C 2s, 27% H 1s"], [29.5, 69.0, 2, "64% O 2s"], [90.5, 150.4, 6, "100% Zn 3p", "DFT's"], [137.8, 78.7, 2, "100% Zn 3s", "DFT's"], [279.8, 435.5, 4, "99% C 1s", "DFT's"], [521.8, 793.9, 2, "100% O 1s", "DFT's"]], "BEB_cross_section_Å²": {"10 eV": 0.218, "12 eV": 0.782, "15 eV": 1.84, "20 eV": 3.99, "30 eV": 7.22, "50 eV": 10.1, "70 eV": 10.9, "100 eV": 10.9, "200 eV": 9.22, "500 eV": 5.88, "1000 eV": 3.73}, "its_peak": {"eV": 83, "Å²": 11.0}, "BEB_rate_coefficient_for_Maxwellian_electrons_m³_per_s": {"kT = 2 eV": 3.9e-16, "kT = 3 eV": 2.7e-15, "kT = 5 eV": 1.5e-14, "kT = 10 eV": 7.5e-14}, "agreement": "Its first level, at 8.34 eV, is within 1% of ωB97M-V's vertical ionisation energy. Its peak is 12% above that on Hartree–Fock's levels, and its rate at kT = 3 eV is 17% above theirs."}, "in_ωB97M-V": {"dipole_moment_D": 1.52, "mean_polarisability_Å³": 9.75}, "atoms_in_ωB97X-D3(BJ)_Å": "Zn 0.000 0.000 0.000; C 0.865 -0.411 -3.067; C 0.460 -1.664 -2.299; O 0.504 -1.501 -0.905; H 0.876 -0.592 -4.146; H 1.862 -0.085 -2.760; H 0.158 0.405 -2.873; H -0.545 -1.977 -2.620; H 1.146 -2.480 -2.560", "run_times": ["ωB97X-D3(BJ) relaxations of a neutral species, with its vibrations, and its single points in four functionals and with spin–orbit coupling, and its ions at that structure, its Hartree–Fock orbitals and its dipole in small fields, in PySCF (9 atoms): 623 s on 4 vCPUs (AMD EPYC).", "ωB97X-D3(BJ) single points of a neutral and its cation, with the neutral's Hartree–Fock orbitals and G0W0 levels, in PySCF (9 atoms): 49 s on 4 vCPUs (AMD EPYC)."]}